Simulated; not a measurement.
{"formula": "CaPt4As6", "space_group": "C2/c", "property": "electric field gradients and quadrupole couplings", "method": {"name": "r²SCAN", "program": "dft", "known_error": "In our tests on 74 crystals, 83 quadrupole couplings of various elements lay typically 10% from the measured ones, and within 25% four times in five, though small ones can be far off."}, "notes": ["The gradients are for atoms at rest. Vzz is the tensor's principal value of largest size. A coupling is the size of eQVzz/h, for the isotope's tabulated quadrupole moment Q (Stone, IAEA, INDC(NDS)-0833, 2021). A site's number counts its element's sites in the structure's order.", "Spin–orbit coupling is left out, which can move the gradients at and beside Pt. In our tests it moved some heavy elements' by next to nothing, and Bi's in Bi₂Se₃ by over half."], "caution": "Some of these results are doubtful; see the notes after them.", "values": {"sites": {"Ca": {"Vzz_1e21_V_per_m2": -1.44, "asymmetry": 0.47, "isotope": "43Ca", "quadrupole_coupling_size_MHz": 1.42, "highest_NQR_line_MHz": 0.297}, "Pt1": {"Vzz_1e21_V_per_m2": null}, "Pt2": {"Vzz_1e21_V_per_m2": null}, "Pt3": {"Vzz_1e21_V_per_m2": null}, "As1": {"Vzz_1e21_V_per_m2": 10.2, "asymmetry": 0.34, "Vzz_axis": "towards a neighbouring As", "isotope": "75As", "quadrupole_coupling_size_MHz": 76.3, "highest_NQR_line_MHz": 38.9}, "As2": {"Vzz_1e21_V_per_m2": 9.37, "asymmetry": 0.47, "Vzz_axis": "towards a neighbouring As", "isotope": "75As", "quadrupole_coupling_size_MHz": 70.5, "highest_NQR_line_MHz": 36.5}, "As3": {"Vzz_1e21_V_per_m2": 8.9, "asymmetry": 0.16, "Vzz_axis": "towards a neighbouring As", "isotope": "75As", "quadrupole_coupling_size_MHz": 66.9, "highest_NQR_line_MHz": 33.6}}}, "structure": {"cell": {"a": 8.534, "b": 8.362, "c": 12.024, "beta": 91.04}, "sites": [["Ca", "4e", 0, 0.0853, 0.25], ["Pt", "4a", 0, 0, 0], ["Pt", "4b", 0, 0.5, 0], ["Pt", "8f", 0.219, 0.214, 0.7504], ["As", "8f", 0.1168, 0.483, 0.6919], ["As", "8f", 0.1311, 0.2465, 0.9448], ["As", "8f", 0.2473, 0.3696, 0.4427]], "relaxed_in": "r²SCAN", "starting_structure": "a guess, made by putting other elements into another crystal's structure, and relaxing or resizing it with learned potentials"}, "ground_state": {"method": "r²SCAN", "program": "dft", "energy_above_hull_meV_per_atom": 0, "magnetic_order": "none"}, "notes_on_the_results": {"notes": ["In 10²¹ V/m², Vzz comes out as +47.3 (asymmetry 0.37) at Pt1, −8.15 (asymmetry 0.29) at Pt2 and +44.7 (asymmetry 0.17) at Pt3. That isn't given as a value, since it's what is left of large parts that cancel, on which our codes have disagreed.", "By Löwdin's projections, As1's p orbital along the axis of Vzz holds 1.02 electrons, and the two across it 1.24 each on average; As2's p orbital along the axis of Vzz holds 1.02 electrons, and the two across it 1.25 each on average; As3's p orbital along the axis of Vzz holds 1.02 electrons, and the two across it 1.23 each on average. These counts move charge from anions to cations, so they compare only between sites with like neighbours, and to about 0.03 electron. In our tests such counts followed large changes of a gradient, but not always those of about 10%.", "The remaining notes are on the crystal's structure and ground state.", "The ground state's band edges weren't searched for again with spin–orbit coupling, so its gap with that may be too wide.", "In r²SCAN, a gap as narrow as this crystal's is often half the real one, or less."]}, "run_times": {"this_property": ["r²SCAN single point with electric field gradients (22 atoms, 96 k-points): 22 s on 16 vCPUs (Intel Xeon).", "r²SCAN single point (22 atoms, 96 k-points): 30 s on 16 vCPUs (Intel Xeon).", "Together these used 14 vCPU-minutes."]}}